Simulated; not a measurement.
{"formula": "KRuIrO6", "space_group": "P312", "property": "band gap", "method": {"name": "HSE06, without phonons or spin–orbit coupling", "program": "dft", "known_error": "In our one test on a magnet of a 4d or 5d metal HSE06's gap was about 2 eV wider than the measured one, and in 44 magnetic insulators of 3d metals it missed by 0.7 eV on average."}, "notes": ["HSE06's band edges were sought on its k-mesh, at points where the ground state's bands lie at or near their edges, and where its own levels pointed to a narrower gap. So a place that symmetry doesn't fix is usually taken from those bands, and is only rough.", "HSE06 with spin–orbit coupling isn't set up here for magnets.", "Spin–orbit coupling, which is left out, may change this gap.", "Coordinates of k are in the reciprocal axes of the conventional cell.", "The remaining notes are on the crystal's structure and ground state.", "The ground state's two gaps alone don't show whether spin–orbit coupling has inverted the bands.", "The magnetic orders were compared without spin–orbit coupling, which is strong on Ru and Ir, and can change which is lowest.", "r²SCAN can choose the wrong magnetic order, or give one to a crystal that really has none."], "caution": "Some of these results are doubtful; see the notes after them.", "structure": {"cell": {"a": 5.227, "c": 5.788}, "sites": [["K", "1a", 0, 0, 0], ["Ru", "1d", "1/3", "2/3", 0.5], ["Ir", "1f", "2/3", "1/3", 0.5], ["O", "6l", -0.0011, 0.3829, 0.6785]], "relaxed_in": "r²SCAN", "starting_structure": "a calculated one from the Alexandria database"}, "values": {"band_gap_eV": 1.37, "gap_type": "direct", "valence_top_at": "near k = (0.34, 0.33, 0.01)", "conduction_bottom_at": "near k = (0.34, 0.33, 0.01)", "least_direct_gap_eV": 1.37, "band_gap_with_spin_orbit_eV": null}, "ground_state": {"method": "r²SCAN", "program": "dft", "energy_above_hull_meV_per_atom": 33, "band_gap_eV": 0.27, "band_gap_with_spin_orbit_eV": 0.16, "magnetic_order": "ferrimagnetic"}, "notes_on_the_results": {"notes": ["Both edges belong to the spin of the positive moments.", "HSE06 can hold up moments and open a false gap in a compound of a 4d or 5d metal that is really a metal, as many ruthenates and molybdates are."]}, "run_times": {"this_property": ["HSE06 single point with band energies (9 atoms, 4×4×4 k-mesh, bands at 2 k-points, spin-polarised): 38 s on 16 vCPUs (Intel Xeon)."]}}